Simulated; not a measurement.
{"formula": "P3N5", "space_group": "Imm2", "property": "Seebeck coefficient against doping and temperature", "of": {"carriers": "electrons"}, "method": {"name": "Boltzmann equation at a constant relaxation time, on HSE06's bands with spin–orbit coupling, as our own script fitted them to its levels and r²SCAN's", "program": "The DFT code and BoltzTraP2 26.3.1", "known_error": "In our only tests with gaps over 1 eV in r²SCAN, on three oxides and TiCoSb, whose gaps reach 2.2 eV, it fell short of all 14 measured coefficients, typically by a third."}, "notes": ["BoltzTraP2 interpolated the bands from 563 k-points that symmetry leaves distinct, and misses further points near the edges by about 1 meV.", "Each mass is that of one parabolic band with as many electrons and the same conductivity or Seebeck coefficient.", "The values without an axis are for grains of all orientations side by side.", "While one sign of carrier conducts, the coefficient depends on how the relaxation time changes with energy, and not on its length. The second set of values has scattering in proportion to the density of states, which in doped crystals missed measurements by more, nearly always falling short, and sometimes had the wrong sign.", "The highest power factor is sought among the dopings of 10¹⁷ to 10²¹ per cm³ that give the coefficient the carriers' own sign, and leave the Fermi level within 0.5 eV of the gap.", "Doping only moves the Fermi level in the static crystal's bands, which is crude at 10²¹ per cm³. Phonon drag and polarons are left out, and whether the crystal can be so doped or so heated isn't calculated.", "The remaining notes are on the crystal's structure and ground state.", "The measured crystal that matches it was made under high pressure, and may be only metastable at normal pressure.", "A real form can lie above another if it is made at high pressure or temperature. DFT can also misrank two forms, as r²SCAN puts rutile above anatase, and hcp Co above bcc.", "The gap in r²SCAN is typically 20 to 30% too narrow, by our tests."], "values": {"net_doping_per_cm3": [1e+18, 1e+19, 1e+20, 1e+21], "seebeck_coefficient_microvolt_per_K": {"300 K": [-597, -399, -206, -51], "600 K": [-671, -473, -276, -96], "900 K": [-715, -516, -319, -133]}, "seebeck_coefficient_with_scattering_by_density_of_states_microvolt_per_K": {"300 K": [-555, -359, -173, -36], "600 K": [-636, -438, -243, -71], "900 K": [-680, -482, -285, -101]}, "seebeck_coefficient_by_axis_microvolt_per_K": {"a": {"300 K": [-604, -406, -214, -63], "600 K": [-686, -488, -292, -114], "900 K": [-735, -537, -340, -155]}, "b": {"300 K": [-589, -391, -196, -23], "600 K": [-646, -448, -250, -56], "900 K": [-679, -480, -282, -87]}, "c": {"300 K": [-600, -402, -211, -62], "600 K": [-681, -483, -286, -104], "900 K": [-720, -522, -324, -132]}}, "conductivity_over_relaxation_time_1e18_per_ohm_m_s": {"300 K": [0.029, 0.29, 2.8, 22], "600 K": [0.025, 0.25, 2.4, 20], "900 K": [0.022, 0.22, 2.1, 19]}, "conductivity_over_relaxation_time_by_axis_1e18_per_ohm_m_s": {"a": {"300 K": [0.034, 0.34, 3.3, 31], "600 K": [0.032, 0.32, 3.2, 30], "900 K": [0.031, 0.31, 3.0, 29]}, "b": {"300 K": [0.035, 0.34, 3.3, 20], "600 K": [0.026, 0.26, 2.5, 16], "900 K": [0.02, 0.2, 1.9, 14]}, "c": {"300 K": [0.018, 0.17, 1.7, 15], "600 K": [0.016, 0.16, 1.6, 15], "900 K": [0.015, 0.15, 1.5, 13]}}, "fermi_level_above_the_conduction_band_bottom_eV": {"300 K": [-0.12, -0.06, 0.01, 0.15], "600 K": [-0.29, -0.17, -0.04, 0.14], "900 K": [-0.48, -0.3, -0.12, 0.11]}, "conductivity_mass_in_electron_masses": {"300 K": [0.98, 0.99, 1.0, 1.3], "600 K": [1.1, 1.1, 1.2, 1.4], "900 K": [1.3, 1.3, 1.3, 1.5]}, "seebeck_mass_in_electron_masses": {"300 K": [2.2, 2.2, 2.2, 1.7], "600 K": [2.0, 2.0, 1.9, 1.7], "900 K": [1.8, 1.8, 1.8, 1.7]}, "highest_power_factor_over_relaxation_time_1e10_W_per_m_K2_s": {"300 K": 13, "600 K": 24, "900 K": 35}, "doping_at_that_power_factor_per_cm3": {"300 K": 2e+20, "600 K": 4e+20, "900 K": 6e+20}, "seebeck_coefficient_at_that_power_factor_microvolt_per_K": {"300 K": -161, "600 K": -169, "900 K": -173}, "gap_of_these_bands_eV": 4.13}, "structure": {"cell": {"a": 2.616, "b": 12.933, "c": 4.433}, "sites": [["P", "2a", 0, 0, 0], ["P", "4d", 0, 0.3176, 0.1532], ["N", "2b", 0, 0.5, 0.6971], ["N", "4d", 0, 0.1039, 0.7769], ["N", "4d", 0, 0.2249, 0.427]], "relaxed_in": "r²SCAN", "starting_structure": "a measured one from the Crystallography Open Database"}, "ground_state": {"method": "r²SCAN", "program": "dft", "energy_above_hull_meV_per_atom": 88, "magnetic_order": "none"}, "notes_on_the_results": {"notes": ["The bands are r²SCAN's, corrected by a fit to HSE06's own levels at 75 k-points. Near the edges the fit misses a point that is left out of it by about 2 meV, on average.", "The bands have a gap of 4.13 eV, against a gap of 3.22 eV in r²SCAN with spin–orbit coupling.", "Within 0.3 eV of their bottom, the conduction bands have minima at a point near k = (0.46, 1, 0.39) (4 valleys). Here k is in the reciprocal axes of the conventional cell. Valleys with a barrier of under 15 meV between them count as one.", "The remaining notes are on the crystal's structure and ground state.", "The crystal lies 88 meV per atom above another structure of this formula, one from the Materials Project in space group C2/c."]}, "run_times": {"this_property": ["r²SCAN+SOC single point with band energies, 3 runs (8 atoms, 135 k-points): from 12 s (bands at 93 k-points) to 17 s (bands at 258 k-points) on 16 vCPUs (AMD EPYC), summing to 43 s.", "r²SCAN+SOC single point with band energies, 2 runs (8 atoms, 135 k-points): 8 s (bands at 10 k-points) and 12 s (bands at 27 k-points) on 4 vCPUs (AMD EPYC).", "Gaussian-process model of a hybrid's correction to the bands, 3 runs: 1 to 2 s each on 4 vCPUs (AMD EPYC), summing to 5 s.", "HSE06+SOC single point with band energies, 2 runs (8 atoms, 100 k-points, light settings): 38 s (bands at 28 k-points) and 43 s (bands at 20 k-points) on 16 vCPUs (AMD EPYC).", "BoltzTraP2, band interpolation and Boltzmann transport (8 atoms, 8 bands, 563 irreducible k-points): 8 s on 4 vCPUs (AMD EPYC).", "BoltzTraP2, band interpolation and search for valleys (8 atoms, 8 bands, 563 irreducible k-points): 6 s on 4 vCPUs (AMD EPYC).", "Together these used 36 vCPU-minutes."]}}